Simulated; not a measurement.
{"fragment": "Si(CH3)(CHCH2)", "formula": "SiC3H6", "face": "θ-CuAl₂(001)", "about": "Part of a network of reactions for the thermal atomic layer deposition of CuAl2 on itself. The slab was cut from the crystal at rev-vdW-DF2's lattice (a = 6.044, c = 4.870 Å), and is 7.1 Å thick, with its lowest 55% of atoms held and Al outermost. In rev-vdW-DF2 it had the lowest surface energy of 29 endings of 9 low-index faces that aren't polar, each in its smallest cell, at chemical potentials midway between those of the film's equilibria with its two neighbouring solids. In rev-vdW-DF2's tests of this slab with Cl, CO and an adatom, a finer k-mesh than the energies' moved an energy of adsorption by up to 0.07 eV (5.8%), a wider cell (where the site was the same) by 0.02 eV (1.8%), and more held layers by 0.10 eV (8.0%), where the percentages are of those energies' mean size. The film is taken to be this form of the crystal, though it may grow in another, or be amorphous.", "method": "Plane-wave PAW DFT. rev-vdW-DF2 made the structures and vibrations, from starts that learned potentials proposed, and r²SCAN+rVV10, optB88-vdW and RPBE are single points on those structures. optB88-vdW is close kin to rev-vdW-DF2, so their agreement shows little, and RPBE has no dispersion, so it binds large fragments too weakly. A star marks what is adsorbed. Each fragment is alone in its cell on a clean face, where a film that grows is crowded and rough. Energies are electronic, with no zero-point energy unless they say so. The slab is Al64Cu24, with its lowest 48 atoms held, in a cell of 1.46 nm² by 25 Å, with a dipole correction. Its k-mesh is 3×3 for structures and 3×3 for energies, which are extrapolated from a Gaussian smearing of 0.2 eV. Each energy had a search for lower electronic states. rev-vdW-DF2's also tested for a magnet, and the other methods have spin only where it found one. Free molecules and solids were relaxed in rev-vdW-DF2 too, in cells and meshes of their own, and each method has one cutoff for them and the slab. Atoms count as bonded within 1.22 times the sum of their covalent radii plus 0.1 Å, and hollows of different stacking aren't told apart. Wavenumbers are with the slab held still, so by the reduced mass the stretch of a bond to one of its atoms is too low, by up to about half where that atom is much the lighter.", "search": "The learned potential PET-MAD relaxed 112 starts, which were made by docking it at random sites. It then tried 64 changes to the lowest. Another learned potential relaxed 144 more starts. DFT relaxed 4 of the proposed structures.", "known_errors": ["Against 9 binding energies of H, O and small molecules on Ru, Rh and Ir, derived from measurements, the mean absolute error was 0.33 eV (29% of the mean size) in rev-vdW-DF2, 0.49 (43%) in r²SCAN+rVV10, 0.33 (29%) in optB88-vdW and 0.29 (25%) in RPBE. In rev-vdW-DF2, all of them were too strong. RPBE's error is mostly that of NH₃ and two alkanes, which it binds too weakly or not at all. In rev-vdW-DF2, 7 differences between them of over 0.2 eV (0.61 on average) were 25% off, and 100% had the right sign. So rev-vdW-DF2 missed our pass mark (0.2 eV and 25%, with differences under 50% off and 85% right in sign). Trends between faces are barely tested. No measured case had a halogen, a precursor or a large ligand, or was on Mo or a compound.", "A random 75 early fragments were searched again, about three times as hard and from another seed. In rev-vdW-DF2 that found a state over 0.1 eV lower (3% of a mean formation energy) in 6 of them, by at most 0.8 eV. The larger ones among them had had about 50 to 65 starts on PET-MAD, where later ones have 112."], "first_starts_that_became_something_else_on_PET-MAD": {"cyclo[CH2CHSi(CH3)]*": 1}, "formation_energy_eV": {"reaction": "3 CH4(g) + SiH4(g) → Si(CH3)(CHCH2)* + 5 H2(g)", "rev-vdW-DF2": 1.45, "r²SCAN+rVV10": 1.76, "optB88-vdW": 1.32, "RPBE": 2.38, "range": "1.06 eV, 61% of their mean size (0.44 eV without RPBE)", "signs": "agree"}, "in_rev-vdW-DF2": {"bonded": "C to 1 Al (×2); Si to 3 Al", "bonds_to_the_slab_Å": {"C1–Al(s)": [2.03], "C4–Al(s)": [2.0], "Si6–Al(s)": [2.46, 2.5, 3.02]}, "own_bonds_Å": {"C1–C4": 1.54, "C4–Si6": 1.89, "Si6–C7": 1.9}, "bader_charge_e": -2.18, "bader_charges_e": {"C1": -0.62, "C4": -1.33, "Si6": 0.47, "C7": -0.68}, "work_function_eV": {"clean": 4.06, "with_it": 4.08}, "largest_move_of_a_slab_atom_Å": 0.7, "poses_and_their_eV_above_it_on_the_structures_mesh": [["C to 1 Al (×2); Si to 3 Al", 0.0], ["C to 1 Al (×2); Si to 3 Al", 0.24], ["C to 1 Al (×2); Si to 2 Al", 0.43], ["C to 1 Al (×2); Si to 2 Al and 1 Cu", 0.48]], "structure_Å": "C1 0.00 0.00 2.21; H2 -0.13 -1.04 2.58; H3 0.68 0.50 2.93; C4 -1.37 0.70 2.10; H5 -2.07 0.40 2.90; Si6 -1.26 2.59 2.05; C7 -1.00 3.39 3.75; H8 -0.82 4.47 3.66; H9 -0.14 2.93 4.27; H10 -1.89 3.24 4.38; Al(s) 0.94 -0.25 0.43; Al(s) -2.25 0.30 0.35; Al(s) -2.83 3.58 0.38; Al(s) 0.44 3.03 0.33"}, "run_times": ["a search for a fragment's poses with the learned potential PET-MAD (98 atoms): 741 s on 16 vCPUs (AMD EPYC).", "relaxations with a learned potential, and not DFT (98 atoms): 26 s on one shared H100.", "rev-vdW-DF2 relaxation of a slab, 5 runs (88 to 98 atoms): 45 to 206 s each on 16 vCPUs (AMD EPYC).", "rev-vdW-DF2 single point on a slab, with a search for lower electronic states, 3 runs (88 to 98 atoms): 29 to 392 s each on 16 vCPUs (AMD EPYC).", "r²SCAN+rVV10 single point on a slab, with a search for lower electronic states, 2 runs (88 to 98 atoms): 112 to 195 s each on 16 vCPUs (AMD EPYC).", "optB88-vdW single point on a slab, with a search for lower electronic states, 2 runs (88 to 98 atoms): 32 to 75 s each on 16 vCPUs (AMD EPYC).", "RPBE single point on a slab, with a search for lower electronic states, 2 runs (88 to 98 atoms): 34 to 57 s each on 16 vCPUs (AMD EPYC).", "rev-vdW-DF2 force constants of an adsorbate by finite differences in the DFT code, 2 runs (98 atoms): 1,049 to 1,273 s each on 16 vCPUs (AMD EPYC)."]}